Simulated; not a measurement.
{"formula": "AcOCl", "space_group": "P4/nmm", "property": "effective masses", "method": {"name": "r²SCAN without spin–orbit coupling or phonons, as the bare bands' conductivity masses, averaged over each edge's carriers at 300 K", "program": "The DFT code and BoltzTraP2 26.3.1", "known_error": "In our tests against HSE06 with spin–orbit coupling, r²SCAN's mean masses were 8% off for the electrons of 12 semiconductors and 13% off for the holes of nine, which were mostly too light."}, "notes": ["A carrier's mass is the harmonic mean over directions.", "The distance to the next band is the least at one k-point, among the states within 0.1 eV of the edge.", "Spin–orbit coupling on its heavy atoms can change the masses markedly.", "Coordinates of k are in the reciprocal axes of the conventional cell.", "The remaining notes are on the crystal's structure and ground state.", "The gap in r²SCAN is typically 20 to 30% too narrow, by our tests."], "caution": "Some of these results are doubtful; see the notes after them.", "structure": {"origin_choice": 2, "cell": {"a": 4.258, "c": 7.138}, "sites": [["Ac", "2c", 0.25, 0.25, 0.1775], ["O", "2a", 0.75, 0.25, 0], ["Cl", "2c", 0.25, 0.25, 0.632]], "relaxed_in": "r²SCAN", "starting_structure": "a measured one from the Crystallography Open Database"}, "values": {"electron_mass_mₑ": 0.53, "electron_masses_by_direction_mₑ": {"in the ab plane": 0.46, "along c": 0.76}, "electron_density_of_states_mass_mₑ": 0.54, "effective_density_of_conduction_states_at_300_K_per_cm3": 1e+19, "conduction_bottom_at": "Γ", "distance_to_the_next_conduction_band_eV": 0.83, "hole_mass_mₑ": 2.5, "hole_masses_by_direction_mₑ": {"in the ab plane": 1.8, "along c": 17}, "hole_density_of_states_mass_mₑ": 13, "effective_density_of_valence_states_at_300_K_per_cm3": 1.2e+21, "valence_top_at": "near k = (0.29, 0.29, 0.44)", "distance_to_the_next_valence_band_eV": 0.0}, "ground_state": {"method": "r²SCAN", "program": "dft", "energy_above_hull_meV_per_atom": 0, "magnetic_order": "none"}, "notes_on_the_results": {"notes": ["HSE06 puts the valence top near k = (0.26, 0.26, 0), so the holes' masses may differ from these.", "With spin–orbit coupling the valence top is at Γ, so the holes' masses may differ from these."]}, "run_times": {"this_property": ["r²SCAN single point with band energies, 5 runs (6 atoms, 64 k-points): from 4 s (bands at 1 k-point) to 17 s (bands at 251 k-points) on 4 vCPUs (AMD EPYC), summing to 55 s.", "r²SCAN single point with band energies, 2 runs (6 atoms, 64 k-points, bands at 320 k-points): 6 to 7 s each on 16 vCPUs (AMD EPYC).", "BoltzTraP2, band interpolation and Boltzmann transport (6 atoms, 4 bands, 673 irreducible k-points): 21 s on 4 vCPUs (AMD EPYC).", "Together these used 8.5 vCPU-minutes."]}}